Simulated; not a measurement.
{"material": "amorphous Hf₈₀La₂₀ oxide", "family": "amorphous high-κ oxides", "design": {"base": "Hf", "second": "La", "second_percent": 20, "third": null, "third_percent": 0, "fourth": null, "fourth_percent": 0, "nitrogen": 0}, "nominal_atomic_percent": {"Hf": 27.59, "La": 6.9, "O": 65.52}, "method": "One cell of this glass, which learned potentials quenched from the melt and DFT then relaxed. One cell's values scatter about the glass's. Springs kept the hot anions from pairing. So fast a quench leaves more disorder than a real glass has, and the composition may really crystallise or unmix. VASP then calculated the cells in r²SCAN+rVV10 at one k-point, without spin. A cell counts as relaxed if no force is over 0.15 eV/Å. A learned potential proposes how the ions follow a strain or a field, and directions in which it slides are pinned. That can leave one cell's modulus a fifth too high. The moduli are Voigt's averages, an upper bound. Neighbours are counted within 1.32 times the cation's usual distance to its three nearest anions, and their means are over the cations. The mean bond length averages each kind of bond's median. The formation energy is from the elements' crystals and molecules, whose runs had their own cutoff and k-meshes, with no correction. The electrons' responses are plain r²SCAN's. The spectrum is of independent electrons on a finer mesh, with the empty bands raised by HSE06's shift. Tauc's line is fitted where α is 30,000 to 200,000 per cm, and no gap is given where it ends well below the cells' lowest transitions. The index is at 633 nm, from ε∞ in a finite field, with that spectrum's dispersion.", "check_against_measurements": {"summary": "Against measurements on dense films and bulk glasses of oxides and oxynitrides, this method's mean error, and its root-mean-square error in a change, were: density 1% low and 5% (45 cases); Young's modulus 18% low and 21% (29 cases); index 1% high and 3% (34 cases); dielectric constant κ 3% low and 37% (76 cases); Tauc gap 13% low and 23% (31 cases, and 1 with no value). Over amorphous materials of all sorts, they were 1% high and 2% for 50 bond lengths, and 1% high and 13% for 53 coordination numbers. No formation energy or thermal conductivity was compared.", "properties": {"density": {"bar": "met", "least_change_taken_as_resolved": "12%"}, "Young's modulus": {"bar": "missed, with an error in a change of 21% (23% among films), against a bar of 11% and 64% for predicting no change", "least_change_taken_as_resolved": "26%"}, "refractive index": {"bar": "missed, with an error in a change of 4.1% among films, against a bar of 3.5% and 19% for predicting no change", "least_change_taken_as_resolved": "7%"}, "dielectric constant κ": {"bar": "missed, with an error in a change of 37% (45% among films), against a bar of 15% and 90% for predicting no change", "least_change_taken_as_resolved": "57%"}, "Tauc gap": {"bar": "missed, with an error in a change of 23%, against a bar of 9% and 39% for predicting no change", "least_change_taken_as_resolved": "26%"}, "mean bond length": {"bar": "missed, with an error in a change of 2.7% among films, against a bar of 2% and 22% for predicting no change", "least_change_taken_as_resolved": "4%"}, "mean coordination number": {"bar": "missed, with an error in a change of 13% (15% among films), against a bar of 10% and 69% for predicting no change", "least_change_taken_as_resolved": "17%"}}}, "atoms_in_the_cell": {"Hf": 28, "La": 8, "O": 68}, "density_g_per_cm3": 8.9, "youngs_modulus_gpa": 151.349, "mean_coordination": 6.806, "mean_bond_length_angstrom": 2.213, "formation_energy_ev_per_atom": -3.778, "static_dielectric_constant": 21.433, "refractive_index": 2.104, "tauc_gap_ev": 5.405, "bulk_modulus_gpa": 135.512, "shear_modulus_gpa": 57.597, "electronic_dielectric_constant": 4.299, "hse06_gap_between_levels_at_gamma_ev": 5.125, "failures": [], "structure_from_the_learned_potential": {"cubic_cell_side_angstrom": 11.065, "positions_angstrom": {"Hf": [[10.405, 5.462, 0.353], [2.288, 3.108, 10.884], [6.947, 10.918, 1.115], [5.345, 5.418, 5.173], [0.05, 9.938, 5.872], [10.715, 8.02, 9.296], [0.873, 4.961, 8.081], [1.478, 11.01, 10.653], [10.885, 4.06, 3.255], [7.805, 7.546, 10.625], [6.764, 2.82, 5.698], [2.525, 8.859, 8.43], [2.48, 5.999, 2.674], [5.422, 7.253, 8.051], [3.94, 8.722, 5.212], [3.696, 1.012, 5.82], [8.251, 8.98, 7.707], [3.705, 8.92, 0.43], [6.365, 2.533, 10.628], [4.198, 3.405, 8.206], [9.87, 2.489, 5.832], [7.241, 10.698, 5.002], [5.405, 10.61, 8.652], [6.613, 8.266, 2.684], [10.207, 2.001, 0.68], [2.407, 3.805, 5.24], [1.09, 1.362, 7.818], [1.218, 6.935, 5.786]], "La": [[8.895, 6.789, 5.358], [4.606, 5.637, 10.814], [7.543, 5.073, 2.287], [9.983, 9.169, 2.203], [4.574, 2.851, 2.514], [1.655, 0.477, 3.018], [8.784, 0.961, 8.848], [8.075, 4.77, 8.59]], "O": [[3.938, 7.687, 9.581], [7.884, 9.085, 0.911], [6.213, 3.062, 8.63], [7.12, 7.513, 6.878], [0.526, 5.762, 1.989], [10.311, 0.682, 6.824], [4.726, 3.482, 6.085], [10.05, 7.609, 0.213], [10.906, 10.497, 3.987], [9.557, 4.013, 1.674], [7.551, 10.312, 3.031], [6.527, 8.828, 9.156], [5.858, 9.104, 4.535], [10.808, 5.829, 9.485], [5.687, 1.389, 1.245], [2.997, 4.39, 1.367], [6.499, 6.288, 9.539], [2.742, 7.469, 4.133], [2.396, 1.472, 0.94], [4.534, 6.941, 6.16], [5.314, 9.498, 1.468], [2.357, 9.966, 1.308], [4.36, 3.109, 10.314], [4.703, 5.312, 8.224], [3.364, 7.115, 1.274], [9.339, 4.164, 4.489], [5.714, 1.067, 5.218], [6.333, 3.671, 3.917], [6.373, 6.957, 1.08], [8.479, 7.467, 3.073], [0.005, 0.035, 1.055], [8.485, 1.058, 0.978], [1.365, 7.205, 8.101], [1.225, 5.266, 4.265], [10.836, 1.176, 9.898], [11.015, 3.166, 7.623], [1.979, 8.824, 6.273], [7.084, 10.716, 7.323], [4.506, 1.063, 7.716], [6.099, 6.52, 3.727], [3.724, 4.827, 3.929], [3.118, 2.136, 4.214], [0.191, 2.301, 2.412], [8.732, 9.521, 5.66], [3.69, 10.25, 9.864], [6.081, 4.034, 0.923], [0.334, 3.656, 10.969], [1.681, 0.367, 6.094], [8.806, 7.218, 8.835], [3.516, 10.529, 4.534], [2.563, 2.59, 6.946], [6.578, 0.469, 10.074], [8.372, 2.901, 10.179], [7.021, 4.904, 6.158], [9.254, 9.672, 9.4], [8.267, 1.481, 4.957], [2.278, 5.26, 6.605], [8.445, 5.625, 0.02], [4.38, 9.223, 7.345], [10.324, 8.648, 7.319], [10.702, 5.834, 6.568], [8.374, 2.873, 7.09], [2.221, 1.62, 9.467], [0.591, 2.884, 4.893], [1.267, 10.48, 8.486], [10.912, 7.954, 4.752], [1.388, 8.83, 10.244], [2.447, 4.357, 9.207]]}}, "structure_relaxed_by_dft": {"cubic_cell_side_angstrom": 11.032, "positions_angstrom": {"Hf": [[10.37, 5.461, 0.349], [2.286, 3.096, 10.854], [6.917, 10.881, 1.119], [5.328, 5.392, 5.169], [0.047, 9.905, 5.867], [10.7, 8.01, 9.264], [0.874, 4.946, 8.066], [1.464, 10.979, 10.635], [10.851, 4.057, 3.243], [7.769, 7.53, 10.596], [6.752, 2.807, 5.685], [2.526, 8.836, 8.396], [2.472, 5.982, 2.666], [5.403, 7.224, 8.022], [3.917, 8.7, 5.203], [3.688, 1.016, 5.809], [8.24, 8.947, 7.67], [3.668, 8.89, 0.431], [6.372, 2.521, 10.614], [4.19, 3.368, 8.194], [9.843, 2.47, 5.799], [7.211, 10.662, 4.994], [5.395, 10.577, 8.635], [6.592, 8.25, 2.681], [10.153, 2.018, 0.662], [2.393, 3.794, 5.231], [1.075, 1.355, 7.809], [1.208, 6.911, 5.765]], "La": [[8.86, 6.749, 5.333], [4.59, 5.613, 10.77], [7.524, 5.067, 2.294], [9.98, 9.116, 2.206], [4.565, 2.841, 2.505], [1.642, 0.49, 3.023], [8.751, 0.973, 8.801], [8.069, 4.777, 8.552]], "O": [[3.936, 7.666, 9.546], [7.868, 9.076, 0.893], [6.221, 3.06, 8.626], [7.103, 7.473, 6.856], [0.525, 5.77, 1.982], [10.267, 0.668, 6.8], [4.706, 3.457, 6.07], [10.031, 7.598, 0.21], [10.876, 10.47, 3.986], [9.539, 4.014, 1.658], [7.526, 10.272, 3.023], [6.516, 8.805, 9.126], [5.836, 9.087, 4.535], [10.77, 5.825, 9.451], [5.634, 1.368, 1.224], [2.974, 4.363, 1.375], [6.476, 6.268, 9.506], [2.73, 7.445, 4.121], [2.367, 1.446, 0.923], [4.508, 6.922, 6.143], [5.294, 9.466, 1.46], [2.322, 9.92, 1.341], [4.354, 3.086, 10.299], [4.697, 5.284, 8.183], [3.37, 7.085, 1.273], [9.29, 4.149, 4.465], [5.694, 1.057, 5.203], [6.301, 3.681, 3.915], [6.346, 6.945, 1.08], [8.457, 7.431, 3.038], [10.995, 0.037, 1.041], [8.408, 1.123, 0.993], [1.367, 7.177, 8.083], [1.215, 5.251, 4.258], [10.815, 1.191, 9.855], [10.988, 3.153, 7.58], [1.976, 8.797, 6.259], [7.06, 10.684, 7.287], [4.514, 1.083, 7.706], [6.101, 6.516, 3.745], [3.709, 4.824, 3.931], [3.103, 2.135, 4.204], [0.195, 2.312, 2.383], [8.712, 9.478, 5.64], [3.683, 10.221, 9.835], [6.072, 4.018, 0.927], [0.338, 3.659, 10.917], [1.671, 0.357, 6.094], [8.784, 7.22, 8.819], [3.499, 10.506, 4.522], [2.554, 2.579, 6.93], [6.577, 0.463, 10.039], [8.389, 2.91, 10.155], [7.003, 4.88, 6.165], [9.262, 9.672, 9.331], [8.241, 1.472, 4.927], [2.269, 5.253, 6.593], [8.413, 5.62, 0.021], [4.371, 9.214, 7.314], [10.307, 8.571, 7.268], [10.663, 5.791, 6.558], [8.354, 2.852, 7.067], [2.228, 1.604, 9.431], [0.584, 2.866, 4.861], [1.234, 10.418, 8.469], [10.878, 7.914, 4.709], [1.421, 8.787, 10.236], [2.458, 4.336, 9.183]]}}, "run_times": ["melt and quench on the learned potential PET-MAD-S 1.6 (with VASP's single points, to correct its pressure), 6 runs (96 to 104 atoms): 5,005 to 9,698 s each on 4 vCPUs (AMD EPYC).", "r²SCAN+rVV10 relaxation in VASP, 6 runs (96 to 104 atoms): 592 to 2,139 s each on 16 vCPUs (AMD EPYC).", "r²SCAN response to a field in VASP, 4 runs (96 to 104 atoms): 1,315 to 3,222 s each on 16 vCPUs (AMD EPYC, Intel Xeon).", "r²SCAN+rVV10 force constants in VASP, 4 runs (96 to 104 atoms): 790 to 1,289 s each on 16 vCPUs (AMD EPYC, Intel Xeon).", "r²SCAN+rVV10 elastic constants in VASP, 6 runs (96 to 104 atoms): 1,539 to 2,116 s each on 16 vCPUs (AMD EPYC, Intel Xeon).", "HSE06 levels in VASP, 4 runs (96 to 104 atoms): 233 to 362 s each on 16 vCPUs (AMD EPYC, Intel Xeon).", "r²SCAN optical spectrum in VASP, 4 runs (96 to 104 atoms): 646 to 1,084 s each on 16 vCPUs (AMD EPYC, Intel Xeon)."]}